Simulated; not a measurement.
{"material": "amorphous SiO₂/largely crystalline HfO₂ with an oxide layer of 75% Ti and 25% Te", "family": "dipole layers between amorphous silica and largely crystalline hafnia", "design": {"dopant": "Ti", "codopant": "Te", "share": 25}, "added_cations_1e14_per_cm2": {"Te": 1.81, "Ti": 5.44}, "method": "Learned potentials made this structure. NEP89 quenched the two films, and PET-MAD relaxed them, and then, with every mass set to 25 u, melted the middle of the stack at 5000 K, held it at 3200 K for 4.5 ps, cooled it to 1400 K in 9 ps and then to 100 K, and relaxed it. r²SCAN at 500 eV (PAW, Γ point, dipole correction) then relaxed it for up to 12 steps, towards 0.12 eV/Å. Atoms tagged 0 stayed where the potentials put them, and those tagged 2 moved as one body. The undoped stacks' and crystalline oxides' values were calculated beforehand in the DFT code, with the same PAW files. A threshold shift is the vacuum step of a blank, which is the same stack with a layer of HfO₂, less this stack's.", "check_against_measurements": "This method missed its check: for six elements, differences between mean shifts were 0.32 V off, where 0.25 was allowed and predicting no change gives 0.44. That supports a large change's direction, and not its size. The other quantities are unchecked. No measured shift was compared for Te. Measured with Ti alone, in other stacks: about +0.25 V for 1 nm of its oxide (Maeng et al., Applied Physics Letters 96, 082905, 2010).", "limits": "There is no silicon channel, gate metal or fixed charge, and the layer was put at the interface by hand. The potentials have no explicit long-range electrostatics. PET-MAD's energies favour large dipoles more than r²SCAN's do, so it probably exaggerates differences between layers. The slab's free faces can set its gap. The melt's height is fixed by an assumed volume for each oxide, which the added thickness mostly repeats.", "note": "This is one small glass. Its step scatters from glass to glass by 0.6 to 1.2 V, depending on the layer, so only the mean of many is a prediction. A state's shares are as the DFT code divides it among the atoms, and another division would give other shares.", "zero_of_the_shifts": "The blank only adds HfO₂ to HfO₂, which should shift nothing, yet its vacuum step lies 0.26 ± 0.05 V from that of the stack with no layer, for an unknown cause. So the zero of these shifts is unsure by about that much, and those from the blank were mostly more negative than the measured ones.", "threshold_shift_of_all_cells_V": {"mean": -0.373, "standard_error": 0.063, "cells": 126, "mean_from_the_stack_with_no_layer": -0.104}, "r2SCAN": {"vacuum_step_hafnia_less_silica_eV": -0.934, "slab_gap_eV": 3.084, "highest_filled_state_shares": {"O": 0.95, "Si": 0.0, "Hf": 0.05, "Ti": 0.0, "Te": 0.0}, "lowest_empty_state_shares": {"O": 0.23, "Si": 0.01, "Hf": 0.02, "Ti": 0.69, "Te": 0.05}, "threshold_shift_V": -0.972, "largest_force_left_eV_per_angstrom": 0.08, "dopants": {"Te": {"effective_coordination_number": 3.43, "oxygen_bond_angstrom": 1.925, "share_of_its_oxygens_on_Si": 0.14, "share_of_its_oxygens_on_Hf": 0.57}, "Ti": {"effective_coordination_number": 4.15, "oxygen_bond_angstrom": 1.851, "share_of_its_oxygens_on_Si": 0.35, "share_of_its_oxygens_on_Hf": 0.52}}, "Si_O_Si_bridges": 42, "oxygens_on_one_Si": 12, "O_O_bonds": 0}, "structure_from_the_learned_potentials": {"cell_angstrom": [10.5, 10.5, 29.0], "elements": "O O O O O Si O Si O O O O Si O Si O Si O Si O O O O Si O Si Si Si O Si O O O Si O Si Si O Si Si O O Si O O Si O Si O O O O O O O Si Si O O O O Si O O O O O O Si O O Si O Hf O O O O Hf Hf O O Hf O O Hf O O Hf O Hf O O O O O Hf O Hf O O O O O O O Hf O O O Hf Hf Hf O O Hf O Hf Hf O O O Hf Hf Hf O O O O O O Hf Hf Hf O O Hf O O O O O O Hf O O Ti O Ti O O Ti O Te O O Ti O O O Ti O O Te O O O Ti", "tags": "000101110101011001100000000101101110000000101101110011000101111110111101122221211211221121212222121122221221211221121212221111222112111211111212111111111111111111111111", "positions_angstrom": [[1.98, 3.914, 7.781], [7.871, 2.614, 7.899], [5.545, 5.747, 6.403], [8.733, 0.638, 17.479], [4.013, 0.08, 5.823], [1.059, 0.487, 12.13], [4.378, 7.564, 9.491], [1.961, 5.628, 10.759], [9.98, 6.447, 5.021], [9.664, 4.011, 12.416], [4.756, 4.007, 8.17], [5.479, 0.638, 11.301], [0.583, 4.335, 8.51], [6.442, 9.024, 10.239], [3.826, 2.521, 16.768], [0.914, 9.46, 8.76], [7.845, 2.907, 6.284], [10.41, 1.487, 12.662], [1.995, 0.019, 9.349], [8.814, 4.104, 5.763], [8.344, 1.584, 5.448], [6.611, 7.559, 8.08], [1.002, 4.284, 5.367], [5.262, 9.753, 6.439], [1.362, 9.98, 6.247], [8.335, 0.04, 5.971], [10.143, 5.045, 5.862], [9.189, 2.448, 12.223], [5.351, 8.254, 5.815], [7.074, 4.63, 10.915], [7.991, 2.245, 13.288], [2.798, 0.661, 8.074], [10.207, 8.062, 15.362], [5.777, 9.578, 11.61], [5.191, 1.895, 16.196], [9.176, 7.733, 5.66], [5.084, 4.227, 6.601], [10.095, 8.07, 6.956], [2.203, 3.553, 6.193], [0.196, 9.522, 7.312], [6.27, 3.27, 6.033], [4.989, 9.603, 8.026], [5.315, 2.205, 11.671], [9.394, 0.018, 7.226], [8.848, 2.075, 10.639], [4.494, 4.276, 9.724], [2.123, 1.965, 5.888], [3.457, 8.223, 10.634], [6.676, 9.283, 12.901], [5.693, 5.22, 10.323], [6.756, 10.362, 6.31], [8.835, 9.25, 5.042], [2.185, 7.264, 10.945], [4.431, 8.614, 11.899], [10.26, 2.956, 8.683], [2.582, 0.539, 6.475], [6.294, 7.138, 6.533], [3.07, 9.684, 10.17], [7.734, 7.048, 5.852], [3.186, 5.165, 9.854], [8.181, 4.404, 9.747], [9.033, 5.401, 12.996], [7.647, 5.563, 12.113], [2.078, 5.052, 12.27], [1.266, 0.856, 10.537], [10.331, 5.324, 7.464], [4.266, 2.921, 10.629], [0.68, 5.145, 9.922], [8.739, 2.944, 9.253], [6.619, 3.147, 11.393], [3.7, 4.014, 5.785], [5.633, 8.456, 8.97], [2.105, 7.171, 14.029], [1.83, 7.325, 22.451], [5.328, 0.642, 23.979], [0.08, 0.956, 22.152], [5.327, 3.449, 23.917], [1.375, 4.613, 19.441], [8.831, 2.075, 22.446], [7.293, 3.57, 19.834], [9.33, 3.082, 16.198], [1.828, 0.643, 23.974], [3.536, 3.627, 19.817], [6.082, 0.222, 18.838], [5.331, 8.702, 23.925], [5.331, 7.326, 22.456], [1.833, 6.753, 17.625], [7.312, 8.565, 15.583], [3.581, 9.991, 23.55], [9.477, 5.729, 17.183], [0.082, 9.993, 23.549], [9.266, 4.578, 19.533], [3.579, 0.957, 22.159], [8.83, 5.89, 23.976], [5.325, 5.889, 23.979], [7.084, 8.734, 21.974], [8.586, 7.536, 16.717], [0.08, 6.209, 22.157], [3.202, 7.273, 19.01], [5.333, 7.846, 19.945], [1.828, 5.889, 23.972], [3.579, 6.21, 22.156], [1.826, 3.45, 23.912], [7.079, 6.21, 22.164], [7.014, 6.024, 16.811], [3.573, 3.479, 21.962], [0.077, 4.738, 23.541], [8.715, 10.049, 20.104], [0.079, 8.73, 21.971], [4.654, 6.799, 17.416], [2.12, 0.563, 18.688], [3.576, 4.739, 23.543], [5.328, 2.075, 22.45], [8.782, 2.24, 20.359], [7.216, 3.116, 17.878], [7.081, 9.992, 23.555], [7.22, 0.917, 15.357], [1.828, 2.074, 22.443], [6.924, 9.34, 19.886], [1.833, 8.7, 23.92], [8.828, 3.451, 23.915], [0.075, 3.48, 21.958], [5.14, 5.431, 15.943], [1.334, 8.501, 16.749], [10.328, 9.026, 19.942], [9.262, 7.267, 20.309], [7.078, 3.484, 21.964], [7.08, 0.96, 22.165], [8.831, 8.702, 23.928], [6.586, 3.987, 15.291], [10.005, 6.711, 12.813], [7.078, 4.74, 23.548], [0.086, 3.092, 19.838], [0.024, 6.102, 19.038], [0.562, 2.084, 18.075], [8.834, 0.643, 23.976], [6.804, 1.267, 17.326], [6.743, 5.431, 19.558], [5.364, 2.826, 20.24], [5.138, 7.031, 14.564], [1.96, 2.235, 20.314], [3.588, 8.733, 21.969], [8.733, 5.367, 14.596], [8.831, 7.329, 22.456], [3.959, 5.504, 19.554], [2.44, 0.74, 12.951], [6.564, 2.275, 14.439], [3.689, 4.857, 14.552], [6.112, 6.718, 18.602], [1.531, 7.361, 20.178], [4.608, 9.942, 14.792], [0.49, 8.01, 13.643], [1.416, 10.196, 20.202], [10.167, 1.326, 16.516], [0.684, 10.268, 17.488], [4.005, 4.104, 16.988], [5.934, 8.723, 14.492], [7.411, 8.106, 18.349], [3.547, 2.052, 18.324], [0.59, 9.442, 12.496], [8.306, 4.537, 16.196], [1.891, 9.588, 15.1], [2.676, 1.746, 15.889], [3.486, 6.113, 13.224], [2.882, 9.192, 18.057], [5.082, 2.219, 13.279], [10.151, 8.074, 18.033], [3.05, 0.357, 14.63]]}, "structure_after_r2SCAN": {"cell_angstrom": [10.5, 10.5, 29.0], "elements": "O O O O O Si O Si O O O O Si O Si O Si O Si O O O O Si O Si Si Si O Si O O O Si O Si Si O Si Si O O Si O O Si O Si O O O O O O O Si Si O O O O Si O O O O O O Si O O Si O Hf O O O O Hf Hf O O Hf O O Hf O O Hf O Hf O O O O O Hf O Hf O O O O O O O Hf O O O Hf Hf Hf O O Hf O Hf Hf O O O Hf Hf Hf O O O O O O Hf Hf Hf O O Hf O O O O O O Hf O O Ti O Ti O O Ti O Te O O Ti O O O Ti O O Te O O O Ti", "tags": "000101110101011001100000000101101110000000101101110011000101111110111101122221211211221121212222121122221221211221121212221111222112111211111212111111111111111111111111", "positions_angstrom": [[1.98, 3.914, 7.781], [7.871, 2.614, 7.899], [5.545, 5.747, 6.403], [8.914, 0.547, 17.416], [4.013, 0.08, 5.823], [1.126, 0.468, 12.123], [4.394, 7.56, 9.501], [1.989, 5.614, 10.761], [9.98, 6.447, 5.021], [9.738, 3.983, 12.346], [4.756, 4.007, 8.17], [5.549, 0.641, 11.28], [0.583, 4.335, 8.51], [6.469, 9.019, 10.221], [3.975, 2.423, 16.715], [0.914, 9.46, 8.76], [7.845, 2.907, 6.284], [10.472, 1.464, 12.654], [2.005, 0.009, 9.347], [8.814, 4.104, 5.763], [8.344, 1.584, 5.448], [6.611, 7.559, 8.08], [1.002, 4.284, 5.367], [5.262, 9.753, 6.439], [1.362, 9.98, 6.247], [8.335, 0.04, 5.971], [10.143, 5.045, 5.862], [9.255, 2.418, 12.191], [5.351, 8.254, 5.815], [7.111, 4.633, 10.91], [8.054, 2.231, 13.244], [2.798, 0.661, 8.074], [10.337, 8.01, 15.309], [5.828, 9.578, 11.599], [5.346, 1.776, 16.18], [9.176, 7.733, 5.66], [5.084, 4.227, 6.601], [10.095, 8.07, 6.956], [2.203, 3.553, 6.193], [0.196, 9.522, 7.312], [6.27, 3.27, 6.033], [4.989, 9.603, 8.026], [5.371, 2.201, 11.676], [9.394, 0.018, 7.226], [8.867, 2.04, 10.62], [4.525, 4.277, 9.731], [2.123, 1.965, 5.888], [3.482, 8.22, 10.651], [6.762, 9.267, 12.861], [5.731, 5.222, 10.317], [6.756, 10.362, 6.31], [8.835, 9.25, 5.042], [2.221, 7.249, 10.975], [4.468, 8.639, 11.898], [10.26, 2.956, 8.683], [2.582, 0.539, 6.475], [6.294, 7.138, 6.533], [3.074, 9.668, 10.165], [7.734, 7.048, 5.852], [3.216, 5.16, 9.857], [8.21, 4.396, 9.74], [9.124, 5.373, 12.941], [7.716, 5.559, 12.099], [2.13, 5.014, 12.262], [1.297, 0.86, 10.53], [10.331, 5.324, 7.464], [4.316, 2.927, 10.646], [0.705, 5.147, 9.916], [8.745, 2.929, 9.252], [6.664, 3.155, 11.397], [3.7, 4.014, 5.785], [5.638, 8.456, 8.97], [2.192, 7.1, 14.03], [1.972, 7.17, 22.418], [5.469, 0.487, 23.946], [0.221, 0.8, 22.119], [5.468, 3.294, 23.884], [1.5, 4.496, 19.419], [8.972, 1.92, 22.413], [7.44, 3.446, 19.799], [9.467, 3.017, 16.157], [1.969, 0.487, 23.941], [3.682, 3.482, 19.802], [6.254, 0.085, 18.801], [5.473, 8.547, 23.892], [5.472, 7.171, 22.422], [1.971, 6.636, 17.579], [7.424, 8.501, 15.557], [3.722, 9.836, 23.517], [9.596, 5.66, 17.135], [0.223, 9.838, 23.515], [9.399, 4.436, 19.463], [3.721, 0.802, 22.126], [8.972, 5.735, 23.943], [5.466, 5.734, 23.945], [7.225, 8.579, 21.94], [8.724, 7.473, 16.674], [0.221, 6.054, 22.124], [3.337, 7.133, 18.972], [5.489, 7.711, 19.912], [1.97, 5.734, 23.939], [3.721, 6.054, 22.123], [1.968, 3.294, 23.878], [7.22, 6.055, 22.13], [7.149, 5.947, 16.751], [3.714, 3.324, 21.928], [0.218, 4.583, 23.508], [8.87, 9.905, 20.08], [0.221, 8.574, 21.937], [4.792, 6.688, 17.38], [2.268, 0.448, 18.621], [3.717, 4.584, 23.51], [5.47, 1.92, 22.416], [8.929, 2.108, 20.321], [7.35, 2.974, 17.859], [7.222, 9.837, 23.522], [7.404, 0.86, 15.317], [1.97, 1.919, 22.41], [7.082, 9.21, 19.865], [1.974, 8.545, 23.887], [8.97, 3.296, 23.882], [0.216, 3.325, 21.925], [5.269, 5.363, 15.881], [1.496, 8.394, 16.69], [10.484, 8.88, 19.917], [9.412, 7.114, 20.26], [7.219, 3.328, 21.93], [7.221, 0.805, 22.132], [8.973, 8.546, 23.895], [6.711, 3.922, 15.265], [10.108, 6.673, 12.743], [7.219, 4.585, 23.514], [0.226, 2.965, 19.808], [0.158, 5.966, 18.983], [0.712, 2.0, 18.014], [8.976, 0.488, 23.943], [6.971, 1.137, 17.291], [6.876, 5.301, 19.503], [5.506, 2.688, 20.203], [5.247, 6.971, 14.509], [2.099, 2.096, 20.274], [3.73, 8.578, 21.936], [8.855, 5.329, 14.542], [8.972, 7.173, 22.423], [4.081, 5.36, 19.508], [2.525, 0.72, 12.911], [6.663, 2.204, 14.434], [3.81, 4.787, 14.485], [6.265, 6.606, 18.556], [1.671, 7.233, 20.145], [4.747, 9.889, 14.753], [0.588, 7.959, 13.6], [1.542, 10.084, 20.12], [10.328, 1.268, 16.453], [0.877, 10.198, 17.358], [4.158, 4.006, 16.886], [6.053, 8.653, 14.451], [7.566, 7.998, 18.314], [3.681, 1.961, 18.266], [0.677, 9.419, 12.476], [8.441, 4.47, 16.133], [2.035, 9.503, 15.028], [2.823, 1.654, 15.835], [3.548, 6.054, 13.194], [3.028, 9.066, 18.005], [5.153, 2.172, 13.284], [10.317, 7.994, 17.979], [3.171, 0.281, 14.568]]}, "run_times": ["melt and quench of 2 cells with the learned potential PET-MAD, 64 runs (168 atoms): 2,744 to 5,994 s each on 4 vCPUs (AMD EPYC, Intel Xeon).", "r²SCAN relaxation, 128 runs (168 atoms): 97 to 1,153 s each on 16 vCPUs (AMD EPYC, Intel Xeon).", "HSE06 single point, 4 runs (168 atoms): 422 to 689 s each on 16 vCPUs (AMD EPYC, Intel Xeon)."]}